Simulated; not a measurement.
{"formula": "Zn4(C2O4)(PO4)2·2H2O", "space_group": "P2_1/c", "property": "electric field gradients and quadrupole couplings", "method": {"name": "r²SCAN+rVV10", "program": "dft", "known_error": "In our tests on 74 crystals, 83 quadrupole couplings of various elements lay typically 10% from the measured ones, and within 25% four times in five, though small ones can be far off."}, "notes": ["The gradients are for atoms at rest. Vzz is the tensor's principal value of largest size. A coupling is the size of eQVzz/h, for the isotope's tabulated quadrupole moment Q (Stone, IAEA, INDC(NDS)-0833, 2021). A site's number counts its element's sites in the structure's order.", "Our tests had no ²H. Where water or a CH₃, NH₃ or NH₄ group turns, a measured coupling is an average, and can be far smaller.", "The remaining notes are on the crystal's structure and ground state.", "The gap in r²SCAN+rVV10 is typically 20 to 30% too narrow, by our tests."], "caution": "Some of these results are doubtful; see the notes after them.", "structure": {"cell": {"a": 7.792, "b": 4.762, "c": 15.252, "beta": 114.76}, "sites": [["Zn", "4e", 0.0732, 0.0201, 0.368], ["Zn", "4e", 0.3944, 0.5259, 0.3047], ["H", "4e", 0.133, 0.7406, 0.526], ["H", "4e", 0.2883, 0.5243, 0.0396], ["C", "4e", 0.4337, 0.1252, 0.9931], ["P", "4e", 0.1911, 0.5255, 0.6945], ["O", "4e", 0.0366, 0.6398, 0.6003], ["O", "4e", 0.1573, 0.6597, 0.7789], ["O", "4e", 0.1887, 0.2026, 0.6951], ["O", "4e", 0.2068, 0.6668, 0.9946], ["O", "4e", 0.3371, 0.2043, 0.9077], ["O", "4e", 0.3865, 0.644, 0.71], ["O", "4e", 0.4331, 0.2333, 0.0679]], "relaxed_in": "r²SCAN+rVV10", "starting_structure": "a measured one from the Crystallography Open Database"}, "values": {"sites": {"Zn1": {"Vzz_1e21_V_per_m2": -6.15, "asymmetry": 0.7, "Vzz_axis": "towards a neighbouring O", "isotope": "67Zn", "quadrupole_coupling_size_MHz": 18.1, "highest_NQR_line_MHz": 5.04}, "Zn2": {"Vzz_1e21_V_per_m2": 2.46, "asymmetry": 0.38, "Vzz_axis": "at 57° to its shortest bond (to O)", "isotope": "67Zn", "quadrupole_coupling_size_MHz": 7.26, "highest_NQR_line_MHz": 2.12}, "H1": {"Vzz_1e21_V_per_m2": 2.96, "asymmetry": 0.1, "isotope": "2H", "quadrupole_coupling_size_MHz": 0.204, "highest_NQR_line_MHz": 0.158}, "H2": {"Vzz_1e21_V_per_m2": 3.24, "asymmetry": 0.11, "isotope": "2H", "quadrupole_coupling_size_MHz": 0.224, "highest_NQR_line_MHz": 0.174}, "C": {"Vzz_1e21_V_per_m2": 3.83, "asymmetry": 0.36}, "P": {"Vzz_1e21_V_per_m2": -1.16, "asymmetry": 1.0}, "O1": {"Vzz_1e21_V_per_m2": 8.08, "asymmetry": 0.59, "isotope": "17O", "quadrupole_coupling_size_MHz": 5.0, "highest_NQR_line_MHz": 1.42}, "O2": {"Vzz_1e21_V_per_m2": 8.41, "asymmetry": 0.75, "isotope": "17O", "quadrupole_coupling_size_MHz": 5.21, "highest_NQR_line_MHz": 1.44}, "O3": {"Vzz_1e21_V_per_m2": 8.64, "asymmetry": 0.68, "isotope": "17O", "quadrupole_coupling_size_MHz": 5.35, "highest_NQR_line_MHz": 1.49}, "O4": {"Vzz_1e21_V_per_m2": -11.7, "asymmetry": 0.71, "isotope": "17O", "quadrupole_coupling_size_MHz": 7.22, "highest_NQR_line_MHz": 2.01}, "O5": {"Vzz_1e21_V_per_m2": -9.46, "asymmetry": 1.0, "isotope": "17O", "quadrupole_coupling_size_MHz": 5.86, "highest_NQR_line_MHz": 1.55}, "O6": {"Vzz_1e21_V_per_m2": 8.65, "asymmetry": 0.77, "isotope": "17O", "quadrupole_coupling_size_MHz": 5.35, "highest_NQR_line_MHz": 1.47}, "O7": {"Vzz_1e21_V_per_m2": -10.1, "asymmetry": 0.81, "isotope": "17O", "quadrupole_coupling_size_MHz": 6.28, "highest_NQR_line_MHz": 1.71}}}, "ground_state": {"method": "r²SCAN+rVV10", "program": "dft", "energy_above_hull_meV_per_atom": 24, "magnetic_order": "none"}, "notes_on_the_results": {"notes": ["Where the asymmetry is near 1, Vzz's sign and axis say little."]}, "run_times": {"this_property": ["r²SCAN+rVV10 single point with electric field gradients (52 atoms, 80 k-points): 27 s on 16 vCPUs (AMD EPYC)."]}}